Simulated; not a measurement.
{"formula": "ZnMnF4", "space_group": "Pnc2", "property": "dielectric response", "method": {"name": "r²SCAN+U (U = 1.7 eV on Mn) finite displacements for the vibrations and the Born charges, by forces and Berry phases, and HSE06 perturbation theory for the electronic permittivity, at 0 K, in its magnetic order", "program": "dft", "known_error": "In our tests of this method on magnetic insulators in which HSE06 gave a value, most of them with a U, the electronic permittivity was typically 5% from the measured one (12 crystals, whose mean errors reached 10%), and the static one typically 7% (15, many measured at room temperature, whose mean errors reached 21%)."}, "notes": ["Perturbation theory here doesn't take r²SCAN with spin, so the electronic permittivity is HSE06's, on the same structure.", "The indices and the reflectance, at normal incidence, hold well below the gap and above the vibrations, and the polarisability is by Clausius and Mossotti's relation. A single permittivity is a mean over directions, and the single index and the reflectance follow from the mean electronic permittivity. The principal indices are listed lowest first, and the birefringence is their spread.", "Tensors have x along a and y in the plane of a and b, and a Born tensor is that of the atom at its site's listed position, with a row for each direction of the field. An element's sites are numbered in the structure's order.", "The listed frequencies are harmonic, at Γ and transverse, with each degenerate set given once. Stability away from Γ wasn't calculated.", "The static permittivity is for a cell that keeps its shape, so it leaves out any part from a piezoelectric strain.", "The remaining notes are on the crystal's structure and ground state.", "In our tests on five chlorides and bromides, the gap in r²SCAN with a U was up to 1.5 eV too narrow. We have tested no fluoride, whose gap may be several eV too narrow.", "r²SCAN+U can choose the wrong magnetic order, or give one to a crystal that really has none."], "values": {"static_permittivity": 8.2, "electronic_permittivity": 2.31, "ionic_permittivity": 5.89, "refractive_index": 1.52, "principal_refractive_indices": [1.516, 1.518, 1.53], "birefringence": 0.014, "reflectance_below_the_gap": 0.043, "electronic_polarisability_Å3_per_formula_unit": 5.29, "static_permittivity_tensor": [[8.35, 0, 0], [0, 8.53, 0], [0, 0, 7.73]], "electronic_permittivity_tensor": [[2.34, 0, 0], [0, 2.3, 0], [0, 0, 2.31]], "born_charges_e": [{"site": "Zn", "mean": 2.3, "tensor": [[2.34, 0.03, 0], [0.07, 2.26, 0], [0, 0, 2.29]]}, {"site": "Mn", "mean": 2.35, "tensor": [[2.44, 0.08, 0], [0.1, 2.31, 0], [0, 0, 2.3]]}, {"site": "F1", "mean": -1.17, "tensor": [[-1.19, 0.22, -0.04], [0.24, -1.15, -0.31], [-0.01, -0.33, -1.16]]}, {"site": "F2", "mean": -1.16, "tensor": [[-1.2, -0.25, -0.06], [-0.26, -1.14, 0.31], [-0.02, 0.34, -1.13]]}], "infrared_active_frequencies_cm-1": [101, 109, 111, 130, 133, 145, 167, 171, 174, 180, 192, 217, 234, 270, 280, 294, 299, 319, 331, 332, 370, 403, 411, 428, 440], "permittivity_that_each_adds": [0.55, 0.0, 0.19, 1.1, 0.04, 0.1, 0.23, 0.01, 0.29, 0.83, 0.0, 0.47, 0.0, 0.01, 0.05, 0.13, 0.02, 0.66, 0.62, 0.04, 0.44, 0.0, 0.05, 0.02, 0.03], "other_optical_frequencies_cm-1": [174, 198, 211, 257, 294, 330, 407, 491], "highest_polar_longitudinal_frequency_cm-1": 513}, "structure": {"cell": {"a": 5.258, "b": 4.83, "c": 5.726}, "sites": [["Zn", "2a", 0, 0, 0], ["Mn", "2b", 0.5, 0, 0.3369], ["F", "4c", 0.1631, 0.2385, 0.2721], ["F", "4c", 0.3202, 0.7184, 0.5535]], "relaxed_in": "r²SCAN+U (U = 1.7 eV on Mn)", "starting_structure": "a calculated one from the Alexandria database"}, "ground_state": {"method": "r²SCAN+U", "program": "dft", "energy_above_hull_meV_per_atom": 5, "magnetic_order": "antiferromagnetic"}, "notes_on_the_results": {"notes": ["Of the 5.89 that the ions add to the mean permittivity, 1.10 comes from the vibration at 130 cm⁻¹ (kinetic energy 68% F and 30% Mn), 0.83 from that at 180 cm⁻¹ (79% F and 20% Zn) and 0.66 from that at 319 cm⁻¹ (82% F and 11% Mn). The lowest vibration that adds 0.1 or more is at 101 cm⁻¹ (85% F and 14% Mn), and adds 0.55. The polar vibrations' mean frequency, weighted by what each adds and taken over inverse squares, is 166 cm⁻¹.", "The lowest optical vibration's kinetic energy is 85% F and 14% Mn, and the highest one's 98% F.", "For comparison, the crystal was relaxed again and calculated wholly in PBEsol, with a U of 3.9 eV on Mn. Its volume there is 0.6% larger. Its gap on the k-mesh is then 3.12 eV. That gives a mean electronic permittivity of 2.57 and a static one of 8.78, with the lowest vibration at 99 cm⁻¹. That relaxation, and any run in PBEsol with phonons or Berry phases, count in this record's times, but not in its values."]}, "run_times": {"this_property": ["r²SCAN+U finite-difference Γ-point phonons with their ground state (12 atoms, 72 k-points, spin-polarised): 2.9 min on 16 vCPUs (Intel Xeon).", "r²SCAN+U single point with Berry-phase polarisation (12 atoms, 100 k-points, spin-polarised): 21 s on 4 vCPUs (AMD EPYC).", "r²SCAN+U single point with Berry-phase polarisation, 18 runs (12 atoms, 100 k-points, spin-polarised): 7 to 16 s each on 16 vCPUs, summing to 3.4 min.", "HSE06 single point (12 atoms, 3×3×3 k-mesh, spin-polarised): 28 s on 16 vCPUs (Intel Xeon).", "HSE06 DFPT permittivity and Born charges with their ground state (12 atoms, 3×3×3 k-mesh, further k-points of its own for the field's response, spin-polarised): 3.9 min on 16 vCPUs (Intel Xeon).", "PBEsol+U single point, 2 runs (12 atoms, spin-polarised): 12 s (72 k-points) and 33 s (256 k-points) on 4 vCPUs.", "PBEsol+U relaxation (12 atoms, 72 k-points, spin-polarised, 5 steps): 10 s on 16 vCPUs (Intel Xeon).", "PBEsol+U single point with band energies, 2 runs (12 atoms, 256 k-points, spin-polarised): 22 s (bands at 40 k-points) and 31 s (bands at 138 k-points) on 16 vCPUs (Intel Xeon).", "PBEsol+U DFPT Γ-point phonons, permittivity and Born charges with their ground state (12 atoms, 72 k-points, further k-points of its own for the field's response, spin-polarised): 55 s on 16 vCPUs (Intel Xeon).", "Together these used 3.4 vCPU-hours."]}}